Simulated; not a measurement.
{"formula": "Ca5Zn2N", "space_group": "Pnma", "property": "magnetic ground state among collinear orders", "method": {"name": "r²SCAN", "program": "dft", "known_error": "On metals with no moment on V to Ni or in an f shell in our tests, it told rightly whether a magnet has a net moment or is an antiferromagnet in 4 of 7, gave moments to 7 of 18 that have no magnetic order, and made weak magnets' moments several times too large. Its competing phases and elements may have used any of our builds. Put on one zero, their energies agreed within 0.13 meV per atom in nine of ten, but about one magnetic run in fifty ended in another state."}, "notes": ["The moments are spins alone, and a site's is that within a sphere whose radius is about 0.4 of its atom's shortest bond.", "A label such as Zn1 counts that element's sites, in the structure's order.", "The polarisation is averaged over about 0.1 eV, and is negative since it favours the spin of the negative moments."], "caution": "Some of these results are doubtful; see the notes after them.", "structure": {"cell": {"a": 9.015, "b": 6.813, "c": 13.642}, "sites": [["Ca", "4a", 0, 0, 0], ["Ca", "4c", 0.0522, 0.25, 0.2067], ["Ca", "4c", 0.2706, 0.25, 0.884], ["Ca", "8d", 0.1569, 0.5001, 0.6042], ["Zn", "4c", 0.2025, 0.25, 0.4088], ["Zn", "4c", 0.4641, 0.25, 0.7081], ["N", "4c", 0.1781, 0.25, 0.0544]], "relaxed_in": "r²SCAN", "starting_structure": "a calculated one from the Alexandria database"}, "values": {"magnetic_order": "ferrimagnetic", "kind_of_order_is_decided_in_this_method": false, "net_moment_μB_per_formula_unit": 0.0, "site_moments_μB": {"Zn1": 0.1, "Zn2": -0.09}, "spin_polarisation_at_fermi_level_percent": -12, "list_of_orders": [{"order": "weak moments", "energy_meV_per_magnetic_atom": 0}, {"order": "no moments", "energy_meV_per_magnetic_atom": 4.1}]}, "ground_state": {"method": "r²SCAN", "program": "dft", "energy_above_hull_meV_per_atom": 67}, "notes_on_the_results": {"notes": ["By their coarse meshes of k-points, the list's energies can be several meV off.", "The magnetic order is undecided, since the lowest states are too close to rank with confidence. The values are for one of them. Spins are opposed in all of the Zn1–Zn2 pairs at 4.62 Å and in none of the Zn2–Zn2 pairs at 4.65 Å. DFT often gives a metal weak moments that the real one lacks, so this one's may not be real.", "No state is clearly lower than this one, of those found from seven collinear starts. The list's distances and energies, per Zn, are from rougher runs with fewer k-points, on the structure relaxed from parallel spins. With the full k-points, and relaxed only where that promised a gain, the best other state whose large spins aren't parallel, which has no moments, lies 3.8 meV per Zn higher. One rougher run, whose opposed spins are slight within the atomic spheres, ended 2.3 meV per Zn below parallel spins, and isn't counted among the other states."]}}